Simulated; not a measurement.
{"formula": "ZrRhAs", "space_group": "F-43m", "property": "Bader charges", "method": {"name": "r²SCAN, with Bader's analysis of the density", "program": "our DFT code", "known_error": "In our tests on over 100 crystals, our DFT code's and VASP's mean charges of an element differed by 0.01 e in the median, and by about 0.3 e at most, in perchlorates, where our DFT code's match a calculation with all the electrons."}, "notes": ["A Bader charge is not an oxidation state: in a salt it's usually smaller, and in an alloy it also counts how the atoms share the space.", "Our own script averages the atoms' charges, and gives any maximum of the density on a bond between two like atoms of a non-metal or metalloid to those atoms.", "The remaining notes are on the crystal's structure and ground state.", "The gap in r²SCAN is typically 20 to 30% too narrow, by our tests."], "caution": "The crystal's structure or ground state is in some doubt; see the notes after the results.", "structure": {"cell": {"a": 6.072}, "sites": [["Zr", "4a", 0, 0, 0], ["Rh", "4c", 0.25, 0.25, 0.25], ["As", "4b", 0.5, 0.5, 0.5]], "relaxed_in": "r²SCAN", "starting_structure": "a calculated one, made by putting other elements into a structure from the Materials Project or the Crystallography Open Database and relaxing it with the learned potential PET-OMat"}, "values": {"mean_charges_e": {"Zr": 1.71, "Rh": -1.01, "As": -0.7}, "mean_basin_volumes_Å3": {"Zr": 14.1, "Rh": 19.8, "As": 22.0}}, "ground_state": {"method": "r²SCAN", "program": "our DFT code", "energy_above_hull_meV_per_atom": 9, "magnetic_order": "none"}, "notes_on_the_results": {"notes": ["The remaining notes are on the crystal's structure and ground state.", "The crystal lies 9 meV per atom above another structure of this formula, one built by analogy with a form of ZrRhP, in space group Pnma."]}, "run_times": {"this_property": ["Our DFT code, r²SCAN single point with Bader charges (3 atoms, 9×9×9 k-mesh): 5 s on 4 vCPUs (AMD EPYC)."]}}